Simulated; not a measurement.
{"formula": "SrGeO2S", "space_group": "Cmcm", "property": "elastic stiffness", "method": {"name": "r²SCAN, from the stresses under strains of about 1% with the atoms relaxed, at 0 K", "program": "dft", "known_error": "In our tests of r²SCAN on semiconductors and insulators without moments, the bulk modulus was typically 6% from the measured one (167 crystals), and the shear modulus 4%, mostly too high (57)."}, "notes": ["The constants are the independent ones, in Voigt's notation, with x along a and y in the plane of a and b.", "The first three moduli are a polycrystal's, as Hill's means of Reuss's and Voigt's bounds, and they give the sound speeds and the Debye temperature. The hydrostatic bulk modulus is a single crystal's, in the limit of zero pressure. The minimum conductivity is Cahill's estimate of what vibrations alone would carry in the same solid fully disordered, at high temperature, and isn't the crystal's.", "An elastically stable crystal can still have unstable vibrations.", "The remaining notes are on the crystal's structure and ground state.", "The gap in r²SCAN is typically 20 to 30% too narrow, by our tests."], "caution": "Some of these results are doubtful; see the notes after them.", "values": {"bulk_modulus_GPa": 63.8, "shear_modulus_GPa": 29.4, "young_modulus_GPa": 76.4, "poisson_ratio": 0.3, "elastically_stable": true, "elastic_constants_GPa": {"C11": 145, "C12": 27.9, "C13": 29.5, "C22": 64.3, "C23": 44.5, "C33": 244, "C44": 35.9, "C55": 9.8, "C66": 21.1}, "density_g_per_cm3": 4.16, "hydrostatic_bulk_modulus_GPa": 54.7, "bulk_modulus_bounds_GPa": [54.7, 73.0], "shear_modulus_bounds_GPa": [21.9, 36.8], "universal_anisotropy_index": 3.7, "bulk_over_shear_modulus": 2.17, "young_moduli_along_x_y_z_GPa": [132, 52.6, 212], "linear_compressibilities_along_x_y_z_per_TPa": [4.16, 12.9, 1.25], "longitudinal_sound_speed_km_per_s": 4.97, "transverse_sound_speed_km_per_s": 2.66, "mean_sound_speed_km_per_s": 2.97, "debye_temperature_K": 338, "minimum_lattice_thermal_conductivity_W_per_m_K": 0.84}, "structure": {"cell": {"a": 5.899, "b": 11.498, "c": 5.277}, "sites": [["Sr", "4c", 0, 0.1374, 0.25], ["Ge", "4c", 0, 0.5385, 0.25], ["O", "8e", 0.2892, 0, 0], ["S", "4c", 0, 0.7307, 0.25]], "relaxed_in": "r²SCAN", "starting_structure": "a calculated one from the Alexandria database"}, "ground_state": {"method": "r²SCAN", "program": "dft", "energy_above_hull_meV_per_atom": 82, "magnetic_order": "none"}, "notes_on_the_results": {"notes": ["The crystal is so anisotropic that its polycrystal's shear modulus, and what follows from that, is only a rough guide."]}, "run_times": {"this_property": ["r²SCAN relaxation in a fixed cell for the elastic constants, 6 runs (10 atoms, 120 k-points): from 10 s (6 steps) to 13 s (5 steps) on 16 vCPUs (AMD EPYC), summing to 70 s.", "r²SCAN relaxation in a fixed cell for the elastic constants (10 atoms, 120 k-points, 1 step): 9 s on 4 vCPUs (AMD EPYC).", "Together these used 19 vCPU-minutes."]}}